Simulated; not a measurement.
{"formula": "C20H14I2N4O2", "space_group": "P-1", "property": "orbital make-up of the electronic states", "method": {"name": "r²SCAN+rVV10, with Löwdin's projections of the states", "program": "our DFT code", "known_error": "In our tests on 61 crystals, our DFT code and VASP agreed within 0.05 eV on a centre and 1 point on a share nine times in ten, but another choice of orbitals often changes a share by 10 to 60% of itself, and typically moves a centre by 0.1 eV, or by 0.3 for an early metal's d and 0.7 for a metal's p."}, "notes": ["Our DFT code projects the states on free atoms' orbitals, made orthogonal by Löwdin's method, and our own script averages over energy, so counts and shares are approximate.", "A shell's centre is the mean energy of the middle 80% of its filled states, over all its element's atoms, and its marks are the means around their 10% and 90% points. Its count includes its share of the bonds, so a formally empty shell has one too.", "Energies are from the valence-band top, and states are counted down to −12 eV. A shell may have gaps between its marks, so its centre is a mean and needn't be a level. Weight in a distant band can pull a mark far out, and the centre too.", "The shares of the highest filled and the lowest empty state are means over any states that are degenerate with them. Those within 0.3 eV can differ, since a flatter band nearby can outweigh that state.", "The rest of the states lies in shells that aren't named, such as most elements' outer s, or in no orbital, as between the atoms.", "These states are calculated without spin–orbit coupling, which would split I 5p.", "The remaining notes are on the crystal's structure and ground state.", "In a crystal of molecules, the gap in r²SCAN+rVV10 was typically 35 to 45% narrower than by G₀W₀ in our tests.", "With spin–orbit coupling a gap in r²SCAN+rVV10 is usually too narrow, so it needn't be nearer the real one than the gap without."], "caution": "Some of these results are doubtful; see the notes after them.", "values": {"filled_shells": {"C 2p": {"electrons_per_atom": 2.7, "centre_eV": -5.39, "lower_mark_eV": -10.3, "upper_mark_eV": -1.5}, "H 1s": {"electrons_per_atom": 0.7, "centre_eV": -6.75, "lower_mark_eV": -10.9, "upper_mark_eV": -3.7}, "O 2p": {"electrons_per_atom": 4.7, "centre_eV": -4.17, "lower_mark_eV": -7.6, "upper_mark_eV": -1.5}, "N 2p": {"electrons_per_atom": 3.5, "centre_eV": -5.37, "lower_mark_eV": -10.6, "upper_mark_eV": -1.7}, "I 5p": {"electrons_per_atom": 4.6, "centre_eV": -2.53, "lower_mark_eV": -6.2, "upper_mark_eV": -0.4}}, "shares_within_0.3_eV_of_the_valence_band_top_percent": {"C 2p": 63, "I 5p": 35, "the rest": 1}, "shares_within_0.3_eV_of_the_conduction_band_bottom_percent": {"C 2p": 51, "N 2p": 21, "O 2p": 21, "H 1s": 1, "the rest": 6}, "shares_of_the_highest_filled_state_percent": {"C 2p": 69, "I 5p": 29, "the rest": 1}, "shares_of_the_lowest_empty_state_percent": {"C 2p": 54, "O 2p": 20, "N 2p": 19, "H 1s": 1, "the rest": 6}}, "structure": {"cell": {"a": 5.224, "b": 8.311, "c": 11.634, "alpha": 77.99, "beta": 79.19, "gamma": 85.05}, "sites": [["C", "2i", 0.0005, 0.0331, 0.057], ["C", "2i", 0.097, 0.9544, 0.4894], ["C", "2i", 0.2789, 0.5733, 0.884], ["C", "2i", 0.2902, 0.8702, 0.7767], ["C", "2i", 0.3068, 0.8561, 0.4637], ["C", "2i", 0.3614, 0.3478, 0.2715], ["C", "2i", 0.3766, 0.6171, 0.1723], ["C", "2i", 0.3896, 0.4145, 0.9003], ["C", "2i", 0.4041, 0.6959, 0.7966], ["C", "2i", 0.4987, 0.767, 0.4367], ["H", "2i", 0.0968, 0.604, 0.9389], ["H", "2i", 0.1048, 0.8764, 0.7451], ["H", "2i", 0.2567, 0.2564, 0.3411], ["H", "2i", 0.2849, 0.7405, 0.1639], ["H", "2i", 0.3008, 0.3155, 0.9683], ["H", "2i", 0.3935, 0.9561, 0.9215], ["H", "2i", 0.4228, 0.9498, 0.7096], ["O", "2i", 0.2068, 0.0528, 0.0886], ["N", "2i", 0.2387, 0.9348, 0.8862], ["N", "2i", 0.2543, 0.5009, 0.2566], ["I", "2i", 0.1851, 0.3629, 0.6246]], "relaxed_in": "r²SCAN+rVV10", "starting_structure": "a measured one from the Crystallography Open Database"}, "ground_state": {"method": "r²SCAN+rVV10", "program": "our DFT code", "energy_above_hull_meV_per_atom": 408, "magnetic_order": "none"}, "notes_on_the_results": {"notes": ["What a shell has below the lowest energy that is counted, as in the 2s bands of N, O and F, is left out, so its count can be short. That limit may run through a band here, so the marks and centres of C 2p, H 1s and N 2p may depend on it.", "The remaining notes are on the crystal's structure and ground state.", "Its volume ends 7% smaller than in the measured structure from which it began. The calculation leaves out thermal and zero-point expansion."]}, "run_times": {"this_property": ["Our DFT code, r²SCAN+rVV10 single point with density of states (42 atoms, 45 k-points, 385-point k-mesh for the density of states): 76 s on 16 vCPUs (AMD EPYC)."]}}